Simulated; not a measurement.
{"series": "Core levels after adsorption of the compounds M(EtCp)2 on hydroxylated α-Al₂O₃(0001), with 15.3 bridging OH per nm²", "what_changes": "the central atom M", "about": "These values are gathered from the members' own records, and the series may have further members that aren't given here. A pair of members is compared in the methods that have both. The methods disagree on it if two put it in opposite orders, each by more than any stated margin, and it's otherwise too close to tell if one is within that margin. Signs are counted likewise. A percentage is null where the mean size is within the margin. Agreement between methods doesn't show that they're right.", "quantities": [{"quantity": "shift of the named atom's line from the free molecule's, in eV", "methods_and_checks": ["Plane-wave PAW DFT in VASP 6.6.1, as the difference of total energies with and without a core hole, corrected on a surface for the hole's periodic images. Each functional takes the same structure, which r²SCAN+rVV10 in our DFT code relaxed, mostly from a learned potential's proposal. Each element's binding energies are tied to one measured line, so the functionals' agreement on their size shows little, and it's their changes between members that test them. The runs have a frozen core, and on our test molecules r²SCAN's 2p shifts of Al, Si, P and S were on average 6 to 7% larger than all-electron PySCF's, by up to 0.6 eV, and some metals' were off by as large a share or more. A small shift whose initial- and final-state parts nearly cancel can be off by a larger one. A member with unlike atoms of an element gives the sort that its note names. Unless the quantity names an element, that atom can be of another element from one member to the next, as the one that binds comes first. Outside metals each face has its own zero, its vacuum level, so a change of binding energy between faces includes that of their potentials, and spectra wouldn't show it as it stands. Members can differ in their site and coverage, and their own records have the known errors."], "members": [{"member": "Mg(EtCp)2", "note": "2p3/2 of Mg in Mg(EtCp)2, bonded to 2 C, and to 3 O of the surface; counted from free Mg(EtCp)2's Mg bonded to 10 C; its own record has a doubt; its sort is unchecked against measurements", "r²SCAN": -1.9, "HSE06": -1.82, "PBEsol": -1.95}, {"member": "Ru(EtCp)2", "note": "3d5/2 of Ru in Ru(EtCp)2 (which has no bond to the surface), bonded to 10 C; counted from free Ru(EtCp)2's Ru bonded to 10 C; its sort is unchecked against measurements", "r²SCAN": -0.77, "HSE06": -0.79, "PBEsol": -0.8}], "agreement": {"margin": 0.1, "all methods": {"on_each_member's_sign": {"agree": 2, "disagree": 0}, "on_each_pair's_order": {"agree": 1, "disagree": 0}}, "HSE06 against r²SCAN": {"on_each_member's_sign": {"agree": 2, "disagree": 0}, "on_each_pair's_order": {"agree": 1, "disagree": 0}, "mean_difference": 0.03, "mean_absolute_difference_as_percent_of_the_mean_size": 3.7, "mean_absolute_difference_in_changes_between_members_as_percent_of_their_mean_size": 8.8}, "PBEsol against r²SCAN": {"on_each_member's_sign": {"agree": 2, "disagree": 0}, "on_each_pair's_order": {"agree": 1, "disagree": 0}, "mean_difference": -0.04, "mean_absolute_difference_as_percent_of_the_mean_size": 3.0, "mean_absolute_difference_in_changes_between_members_as_percent_of_their_mean_size": 1.8}}}, {"quantity": "C 1s binding energy from the clean face's vacuum level, in eV", "methods_and_checks": ["Plane-wave PAW DFT in VASP 6.6.1, as the difference of total energies with and without a core hole, corrected on a surface for the hole's periodic images. Each functional takes the same structure, which r²SCAN+rVV10 in our DFT code relaxed, mostly from a learned potential's proposal. Each element's binding energies are tied to one measured line, so the functionals' agreement on their size shows little, and it's their changes between members that test them. The runs have a frozen core, and on our test molecules r²SCAN's 2p shifts of Al, Si, P and S were on average 6 to 7% larger than all-electron PySCF's, by up to 0.6 eV, and some metals' were off by as large a share or more. A small shift whose initial- and final-state parts nearly cancel can be off by a larger one. A member with unlike atoms of an element gives the sort that its note names. Unless the quantity names an element, that atom can be of another element from one member to the next, as the one that binds comes first. Outside metals each face has its own zero, its vacuum level, so a change of binding energy between faces includes that of their potentials, and spectra wouldn't show it as it stands. Members can differ in their site and coverage, and their own records have the known errors."], "members": [{"member": "Mg(EtCp)2", "note": "1s of C in Mg(EtCp)2, bonded to H, 2 C and Mg; its own record has a doubt; its sort is unchecked against measurements", "r²SCAN": 287.13, "HSE06": 287.12, "PBEsol": 287.29}, {"member": "Ru(EtCp)2", "note": "1s of C in Ru(EtCp)2 (which has no bond to the surface), bonded to H, 2 C and Ru; its sort is unchecked against measurements", "r²SCAN": 288.88, "HSE06": 288.95, "PBEsol": 288.98}], "agreement": {"margin": 0.1, "all methods": {"on_each_member's_sign": {"agree": 2, "disagree": 0}, "on_each_pair's_order": {"agree": 1, "disagree": 0}}, "HSE06 against r²SCAN": {"on_each_member's_sign": {"agree": 2, "disagree": 0}, "on_each_pair's_order": {"agree": 1, "disagree": 0}, "mean_difference": 0.03, "mean_absolute_difference_as_percent_of_the_mean_size": 0.0, "mean_absolute_difference_in_changes_between_members_as_percent_of_their_mean_size": 4.6}, "PBEsol against r²SCAN": {"on_each_member's_sign": {"agree": 2, "disagree": 0}, "on_each_pair's_order": {"agree": 1, "disagree": 0}, "mean_difference": 0.13, "mean_absolute_difference_as_percent_of_the_mean_size": 0.0, "mean_absolute_difference_in_changes_between_members_as_percent_of_their_mean_size": 3.4}}}]}